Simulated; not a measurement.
{"series": "CH4* → CH3* + H* on IrAl(110)", "what_changes": "the layer that covers the face", "about": "These values are gathered from the members' own records, and the series may have further members that aren't given here. A pair of members is compared in the methods that have both. The methods disagree on it if two put it in opposite orders, each by more than any stated margin, and it's otherwise too close to tell if one is within that margin. Signs are counted likewise. A percentage is null where the mean size is within the margin. Agreement between methods doesn't show that they're right.", "quantities": [{"quantity": "the top above the free molecule, in eV", "methods_and_checks": ["Plane-wave PAW DFT. rev-vdW-DF2 made the structures and vibrations, from starts that learned potentials proposed, and r²SCAN+rVV10, optB88-vdW and RPBE are single points on those structures. optB88-vdW is close kin to rev-vdW-DF2, so their agreement shows little. RPBE has no dispersion, so it binds large fragments too weakly, to the slab and to each other. A star marks what is adsorbed. Energies are electronic, with no zero-point energy unless they say so. PET-MAD ran with D3 dispersion. A covered cell keeps its whole layer, and no barrier to getting through that is counted. Against 15 barriers of small molecules on Ru, Rh, Ir and NiAl, derived from measurements (three are those of functionals that match molecular beams, one of them RPBE), the mean absolute error was 0.41 eV (46% of the mean size) in rev-vdW-DF2, 0.50 (55%) in r²SCAN+rVV10, 0.35 (39%) in optB88-vdW and 0.16 (18%) in RPBE. On average rev-vdW-DF2 put the 7 from the gas 0.56 eV (77%) too low, the 5 splittings on the surface 0.29 eV (31%) too low and the 3 recombinations 0.28 eV (22%) too high. In rev-vdW-DF2, 29 differences between them of over 0.2 eV (0.87 on average) were 58% off, and 86% had the right sign. So rev-vdW-DF2 missed our pass mark (0.2 eV and 25%, with differences under 50% off and 85% right in sign). RPBE met it. Trends between faces are barely tested. No measured case had a halogen, a precursor or a large ligand, or was on Mo or a silicide. That check is of clean faces. Among spectators only two values were checked, water's binding among O on Ru and CO's barrier to burning among O on Rh (with 0.44 of a layer, against the measured 0.5), and the mean absolute error was 0.18 eV (20% of the mean size) in rev-vdW-DF2, 0.33 (37%) in r²SCAN+rVV10, 0.18 (21%) in optB88-vdW and 0.27 (30%) in RPBE. These are too few for a pass."], "members": [{"member": "none", "rev-vdW-DF2": 0.52, "r²SCAN+rVV10": 0.39, "optB88-vdW": 0.61, "RPBE": 0.98}, {"member": "CH3*, 8 in the cell, or 7.8 a nm²", "note": "Its own record lists doubts.", "rev-vdW-DF2": 1.77, "r²SCAN+rVV10": 1.46, "optB88-vdW": 1.94, "RPBE": 2.7}], "agreement": {"margin": 0.05, "all methods but RPBE": {"on_each_member's_sign": {"agree": 2, "disagree": 0}, "on_each_pair's_order": {"agree": 1, "disagree": 0}}, "all methods": {"on_each_member's_sign": {"agree": 2, "disagree": 0}, "on_each_pair's_order": {"agree": 1, "disagree": 0}}, "r²SCAN+rVV10 against rev-vdW-DF2": {"on_each_member's_sign": {"agree": 2, "disagree": 0}, "on_each_pair's_order": {"agree": 1, "disagree": 0}, "mean_difference": -0.22, "mean_absolute_difference_as_percent_of_the_mean_size": 19.2, "mean_absolute_difference_in_changes_between_members_as_percent_of_their_mean_size": 14.4}, "optB88-vdW against rev-vdW-DF2": {"on_each_member's_sign": {"agree": 2, "disagree": 0}, "on_each_pair's_order": {"agree": 1, "disagree": 0}, "mean_difference": 0.13, "mean_absolute_difference_as_percent_of_the_mean_size": 11.4, "mean_absolute_difference_in_changes_between_members_as_percent_of_their_mean_size": 6.4}, "RPBE against rev-vdW-DF2": {"on_each_member's_sign": {"agree": 2, "disagree": 0}, "on_each_pair's_order": {"agree": 1, "disagree": 0}, "mean_difference": 0.695, "mean_absolute_difference_as_percent_of_the_mean_size": 60.7, "mean_absolute_difference_in_changes_between_members_as_percent_of_their_mean_size": 37.6}}}]}